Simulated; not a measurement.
{"formula": "TiSb3S8", "space_group": "R-3m", "property": "plasma frequency and Fermi velocity", "method": {"name": "r²SCAN+rVV10", "program": "The DFT code and BoltzTraP2 26.3.1", "known_error": "In our tests on 28 metals, its plasma frequencies missed the measured ones by 13% in the median and were mostly too high, most of all in the magnets Fe and FeSn, at 1.7 and 2.6 times the measured."}, "notes": ["BoltzTraP2 interpolated the bands from 85 irreducible k-points. The sums over the Fermi surface are at 300 K, without spin–orbit coupling. The plasma frequency is Drude's, unscreened. All electrons are taken to have one mean free path λ, which isn't calculated. Correlations that make electrons heavier are left out."], "values": {"plasma_frequency_eV": 2.91, "rms_fermi_velocity_1e5_m_per_s": 5.45, "resistivity_times_mean_free_path_1e-16_ohm_m2": 32.5, "lowest_plasma_frequency_eV": 1.06, "highest_plasma_frequency_eV": 3.49, "resistivity_times_mean_free_path_along_best_axis_1e-16_ohm_m2": 22.8, "resistivity_times_mean_free_path_along_worst_axis_1e-16_ohm_m2": 208}, "structure": {"cell": {"a": 7.314, "c": 17.761}, "sites": [["Ti", "3a", 0, 0, 0], ["Sb", "9e", 0.5, 0, 0], ["S", "6c", 0, 0, 0.2459], ["S", "18h", 0.1576, 0.8424, 0.0801]], "relaxed_in": "r²SCAN+rVV10", "starting_structure": "a calculated one from the Alexandria database"}, "ground_state": {"method": "r²SCAN+rVV10", "program": "dft", "energy_above_hull_meV_per_atom": 61, "magnetic_order": "none"}, "notes_on_the_results": {"notes": ["The plasma frequency is 3.49 eV in the ab plane and 1.06 along c, with a root mean square of 2.91. On their own k-mesh, these sums have 0.25 states per eV and atom at the Fermi level.", "The resistivity times λ is 22.8 × 10⁻¹⁶ Ω m² in the ab plane and 208 along c, with a harmonic mean of 32.5.", "The remaining notes are on the crystal's structure and ground state.", "The crystal's relaxation began in space group C2/m with 12 atoms in the primitive cell, and ended within 0.03 Å of the higher symmetry of space group R-3m."]}, "run_times": {"this_property": ["r²SCAN+rVV10 single point with band energies, 3 runs (12 atoms, 243 k-points): from 8 s (bands at 44 k-points) to 21 s (bands at 320 k-points) on 16 vCPUs (AMD EPYC), summing to 40 s.", "BoltzTraP2, band interpolation and Boltzmann transport, 2 runs (12 atoms, 3 bands): 4 s (44 irreducible k-points) and 4 s (85 irreducible k-points) on 4 vCPUs (Intel Xeon).", "Together these used 11 vCPU-minutes."]}}